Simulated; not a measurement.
{"formula": "C13H13BrO3", "space_group": "Cc", "property": "orbital make-up of the electronic states", "method": {"name": "r²SCAN+rVV10, with Löwdin's projections of the states", "program": "our DFT code", "known_error": "In our tests on 61 crystals, our DFT code and VASP agreed within 0.05 eV on a centre and 1 point on a share nine times in ten, but another choice of orbitals often changes a share by 10 to 60% of itself, and typically moves a centre by 0.1 eV, or by 0.3 for an early metal's d and 0.7 for a metal's p."}, "notes": ["Our DFT code projects the states on free atoms' orbitals, made orthogonal by Löwdin's method, and our own script averages over energy, so counts and shares are approximate.", "A shell's centre is the mean energy of the middle 80% of its filled states, over all its element's atoms, and its marks are the means around their 10% and 90% points. Its count includes its share of the bonds, so a formally empty shell has one too.", "What a shell has below the lowest energy that is counted, as in the 2s bands of N, O and F, is left out, so its count can be short.", "Energies are from the valence-band top, and states are counted down to −12 eV. A shell may have gaps between its marks, so its centre is a mean and needn't be a level. Weight in a distant band can pull a mark far out, and the centre too.", "The shares of the highest filled and the lowest empty state are means over any states that are degenerate with them. Those within 0.3 eV can differ, since a flatter band nearby can outweigh that state.", "The rest of the states lies in shells that aren't named, such as most elements' outer s, or in no orbital, as between the atoms.", "These states are calculated without spin–orbit coupling, which would split Br 4p.", "The remaining notes are on the crystal's structure and ground state.", "In a crystal of molecules, the gap in r²SCAN+rVV10 was typically 35 to 45% narrower than by G₀W₀ in our tests."], "values": {"filled_shells": {"C 2p": {"electrons_per_atom": 2.8, "centre_eV": -4.88, "lower_mark_eV": -9.4, "upper_mark_eV": -1.2}, "H 1s": {"electrons_per_atom": 0.7, "centre_eV": -5.56, "lower_mark_eV": -9.9, "upper_mark_eV": -2.4}, "O 2p": {"electrons_per_atom": 4.4, "centre_eV": -3.87, "lower_mark_eV": -7.8, "upper_mark_eV": -0.8}, "Br 4p": {"electrons_per_atom": 5.0, "centre_eV": -2.35, "lower_mark_eV": -5.5, "upper_mark_eV": -0.8}}, "shares_within_0.3_eV_of_the_valence_band_top_percent": {"C 2p": 44, "O 2p": 41, "H 1s": 7, "Br 4p": 5, "the rest": 3}, "shares_within_0.3_eV_of_the_conduction_band_bottom_percent": {"C 2p": 83, "Br 4p": 3, "H 1s": 2, "O 2p": 2, "the rest": 10}, "shares_of_the_highest_filled_state_percent": {"C 2p": 47, "O 2p": 39, "H 1s": 7, "Br 4p": 5, "the rest": 2}, "shares_of_the_lowest_empty_state_percent": {"C 2p": 82, "Br 4p": 3, "H 1s": 3, "O 2p": 1, "the rest": 11}}, "structure": {"cell": {"a": 7.133, "b": 15.43, "c": 10.409, "beta": 102.6}, "sites": [["C", "4a", 0, 0.0305, 0], ["C", "4a", -0.0021, 0.3865, 0.9258], ["C", "4a", 0.0236, 0.1834, 0.2649], ["C", "4a", 0.0495, 0.3139, 0.8623], ["C", "4a", 0.1159, 0.4118, 0.0439], ["C", "4a", 0.1802, 0.1054, 0.8728], ["C", "4a", 0.2164, 0.2675, 0.9149], ["C", "4a", 0.2685, 0.1889, 0.8478], ["C", "4a", 0.2813, 0.3663, 0.1003], ["C", "4a", 0.3197, 0.1918, 0.7119], ["C", "4a", 0.331, 0.2945, 0.0344], ["C", "4a", 0.3617, 0.2787, 0.6578], ["C", "4a", 0.4766, 0.1761, 0.8277], ["H", "4a", 0.0447, 0.3861, 0.3538], ["H", "4a", 0.1069, 0.0209, 0.5221], ["H", "4a", 0.141, 0.1571, 0.2249], ["H", "4a", 0.2379, 0.3222, 0.6365], ["H", "4a", 0.2628, 0.1395, 0.6455], ["H", "4a", 0.3709, 0.3875, 0.1926], ["H", "4a", 0.3694, 0.0769, 0.3839], ["H", "4a", 0.408, 0.268, 0.5659], ["H", "4a", 0.3864, 0.4881, 0.4161], ["H", "4a", 0.441, 0.4562, 0.5857], ["H", "4a", 0.4621, 0.2594, 0.0749], ["H", "4a", 0.456, 0.2076, 0.2713], ["H", "4a", 0.4718, 0.3671, 0.822], ["O", "4a", 0.0884, 0.1101, 0.972], ["O", "4a", 0.1009, 0.2538, 0.3526], ["O", "4a", 0.1892, 0.0392, 0.8108], ["Br", "4a", 0.0505, 0.4882, 0.6323]], "relaxed_in": "r²SCAN+rVV10", "starting_structure": "a measured one from the Crystallography Open Database"}, "ground_state": {"method": "r²SCAN+rVV10", "program": "our DFT code", "energy_above_hull_meV_per_atom": 243, "magnetic_order": "none"}, "run_times": {"this_property": ["Our DFT code, r²SCAN+rVV10 single point with density of states (60 atoms, 48 k-points, 486-point k-mesh for the density of states): 5.3 min on 16 vCPUs (Intel Xeon)."]}}